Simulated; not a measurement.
{"kind": "the pinning of a ferroelectric domain wall by a point defect", "material": "HfO₂", "phase": "the polar orthorhombic phase (Pca2₁), with its long axis a, its polar and spacer layers of oxygen stacked along b, and its polar axis c. Its non-polar parent is taken as the cubic fluorite", "condition": "on its own relaxed lattice", "wall": "180° wall on (110), with the tetragonal pattern reversed and the polar layers in register", "domains": "B is A under the operation (a,b,−c) about a cation's site of the cubic fluorite. The tetragonal pattern is the oxygen columns' alternating shift along a.", "route": "As the wall moves, the threefold oxygens pass through the cations' plane, into the next tetrahedron along c.", "defect": "a vacancy of O, neutral", "site": "at (0.25, 0.75, 0.25) of the non-polar parent's cell. The oxygen's site has 3 cation neighbours in A and 3 in B", "method": "Plane-wave PAW DFT at 0 K, with no applied field and no zero-point energy, in our DFT code, whose builds are named with the runs below. The main method is r²SCAN+rVV10, on whose forces the structures were relaxed. The periodic cell has 216 sites and two walls, and is 33 Å long. Its vectors are held at the clean cell's, midway through a step. The defect repeats every 8.8 Å along the wall, one to 73 Å², and every energy is for that area. One wall was put at 4 places, 3.6 Å apart. At each, the defect began on its own site, wherever the switching had carried that, and its diffusion wasn't searched. Deep in a domain the defect lies 10.0 Å or more from either wall. Each time DFT relaxed it, the learned potential PET-MAD then relaxed 11 shaken copies, and DFT tried the lowest other forms that it found, and those from the wall's other places, if any. PET-MAD also relaxed up to 22 starts each time with one nearby oxygen moved by about 1 Å. DFT tried up to three low forms from those, and any like forms from the other places, short of a hop, which lowered none of the structures. Switching carries the defect along, and a wall that leaves it behind wasn't calculated. A wall's stated distance leaves out any slide or lean of under a fifth of a step. At its lowest place, the host's moves and any empty site count from a clean cell whose wall lies only about there, which can shift them by 0.1 Å or more. A climbing elastic band joins each place to the next. It began on the clean wall's path, and on another too where PET-MAD found a lower one from other orders of the moving rows. The values in r²SCAN, PBEsol, LDA and HSE06 are single points on the main method's structures, stretched to each one's own lattice, which tend to agree better than separate relaxations would. Our DFT code's energies are on a shifted 2×2×1 k-mesh, at a cutoff of 540 eV (510 in HSE06). Its search for lower electronic states was on for each of those points. They began as closed shells, and all of the main method's were also tested with spin.", "numerical_checks": "For 55 cases in AlN, GaN and ZnO, a cell of 1.5 or 2 times the area, with longer columns, changed 54 bindings by 0.012 eV on average (7% of their mean size, and 0.15 eV at most, though some under 0.04 eV rose by half or more), and one by 0.22 eV, or 46% (GaN's N vacancy with a charge of +3, which took another form in the wider cell). But the barrier through the defect, less the clean wall's, fell in 46 of the 47 that have one, on average by about 100% of its mean size, and in nine enough to change its sign. For three defects in PbTiO₃, at 2.25 times the area, those two changes were 27% and 87%. For six at HfO₂'s Pbca wall, at twice the area, they were 7% and 104%, and for a charged vacancy the second changed sign. At another of HfO₂'s (010) walls three bindings fell by 8 to 38%, most for a charged vacancy that had held the wall partway through a step. So barriers, and such bindings, hold only for the cell that is named. Other walls of fluorites, and the niobates, hadn't been compared so. In 16 cases VASP's bindings on the same structures differed by 4% on average. Three times as many shaken copies changed none of 15 defects in AlN, HfO₂ and PbTiO₃ by over 1 meV, but shakes can miss a lower form altogether. Only fluorites can have had such starts, and the method says if they did. ", "series": ["The 180° wall on (110), with the tetragonal pattern reversed and the polar layers in register, moving so that the threefold oxygens pass through the cations' plane, into the next tetrahedron along c, in HfO₂, on its own relaxed lattice, with a defect at (0.25, 0.75, 0.25) of the non-polar parent's cell, in a supercell of 216 sites, changing the defect", "The 180° wall on (110), with the tetragonal pattern reversed and the polar layers in register, moving so that the threefold oxygens pass through the cations' plane, into the next tetrahedron along c, with a vacancy of O, neutral, at (0.25, 0.75, 0.25) of the non-polar parent's cell, in a supercell of 216 sites, changing the crystal"], "lab_check": "No measured wall energy, barrier or binding energy was found for HfO₂ or ZrO₂, so these values are unchecked. Of the first twelve 180° walls calculated in Hf₀.₅Zr₀.₅O₂, the main method's lowest is the one that is locally Pbca, which is the one that has been imaged (PMC8814215). That is a weak test, since earlier calculations agree. A preprint's line scans find more La at two of HfO₂'s walls than in the domains (arXiv:2603.15041), and our mark, set beforehand, was that La paired with a vacancy binds by over 0.05 eV at more than half of the walls. It does so at four of the six that were calculated, one of them by only 0.07 eV, and the other two give no binding, since the vacancy hops. That too is weak, as it tests only a sign, and our rule for telling a hop was settled after those runs.", "doubts": ["Some of these results are doubtful; see the notes after them."], "frame": "The wall lies in the xy plane, with the domain A above it and B below, and a step moves it upwards, so that B grows. From the non-polar parent, A's cations are shifted against its anions towards +x, and B's towards −x, and at a 90° wall both towards +z as well. A row is a line of atoms along x.", "meanings": "The binding energy is how far the lowest of the wall's places lies below the defect deep in the domain that it prefers. It's about zero or negative for a defect that repels the wall. It's counted from the named site, and another may be far lower even in a domain. The highest climb is the largest rise from any place to a later one as the wall passes, where steps beyond those calculated are taken to have the clean barrier.", "binding_energy_eV": {"r²SCAN+rVV10": 0.308, "r²SCAN": 0.318, "PBEsol": 0.297, "LDA": 0.306, "HSE06": 0.321}, "energy_deep_in_B_less_that_deep_in_A_eV": {"r²SCAN+rVV10": -0.002, "r²SCAN": -0.003, "PBEsol": -0.002, "LDA": -0.001, "HSE06": -0.003}, "clean_wall's_barrier_eV": {"r²SCAN+rVV10": 0.264, "r²SCAN": 0.283, "PBEsol": 0.276, "LDA": 0.271, "HSE06": 0.308}, "barrier_of_the_step_through_the_defect_upwards_and_downwards_eV": {"r²SCAN+rVV10": [0.245, 0.504], "r²SCAN": [0.261, 0.53], "PBEsol": [0.254, 0.495], "LDA": [0.246, 0.496], "HSE06": [0.285, 0.555]}, "highest_climb_to_pass_the_defect_upwards_and_downwards_eV": {"r²SCAN+rVV10": [0.581, 0.574], "r²SCAN": [0.613, 0.604], "PBEsol": [0.574, 0.575], "LDA": [0.578, 0.579], "HSE06": [0.646, 0.633]}, "agreement": "The methods agree on the sign of the defect's binding energy to the wall, and span 7% of the largest value. The methods agree on the sign of the barrier of the step through the defect, as the mean of its two directions, less the clean wall's, and span 12% of the largest value. The methods agree on the sign of the highest climb to pass the defect, in the harder direction, less the clean wall's barrier, and span 11% of the largest value.", "as_the_wall_passes": {"states": ["defect deep in A", "wall 6.3 Å below the defect", "top of band 1", "wall 2.7 Å below the defect", "top of band 2", "wall 0.9 Å above the defect", "top of band 3", "wall 4.5 Å above the defect", "defect deep in B"], "energies_eV": {"r²SCAN+rVV10": [0.0, 0.003, 0.249, -0.051, 0.195, -0.31, 0.272, 0.016, -0.002], "r²SCAN": [0.0, 0.002, 0.266, -0.053, 0.209, -0.321, 0.292, 0.014, -0.003], "PBEsol": [0.0, 0.003, 0.257, -0.058, 0.196, -0.299, 0.275, 0.009, -0.002], "LDA": [0.0, 0.003, 0.252, -0.058, 0.188, -0.307, 0.265, 0.008, -0.001], "HSE06": [0.0, 0.003, 0.293, -0.055, 0.23, -0.324, 0.322, 0.013, -0.003]}}, "in_r²SCAN+rVV10": {"clean_wall_energy_mJ_per_m2": 171, "single_domain": {"lattice_Å": {"a": 5.231, "b": 5.018, "c": 5.043}, "change_of_polarisation_as_the_wall_passes_by_Berry_phases_µC_per_cm2": 136.1}, "deep_in_A": {"a vacancy of O": {"distances_of_the_nearest_counter_ions_from_the_empty_site_Å": [1.99, 2.13, 2.15, 3.24]}, "furthest_move_of_a_host_atom": "O, by 0.07 Å"}, "deep_in_B": {"a vacancy of O": {"distances_of_the_nearest_counter_ions_from_the_empty_site_Å": [2.0, 2.12, 2.15, 3.24]}, "furthest_move_of_a_host_atom": "O, by 0.08 Å"}, "at_the_lowest_of_the_wall's_places": {"a vacancy of O": {"distances_of_the_nearest_counter_ions_from_the_empty_site_Å": [2.0, 2.01, 2.29, 3.11]}, "furthest_move_of_a_host_atom": "O, by 0.15 Å"}}, "from_the_last_filled_level_to_the_first_empty_one_on_the_k-mesh_deep_in_A_deep_in_B_and_at_the_lowest_place_eV": {"r²SCAN+rVV10": [1.79, 1.85, 1.66], "HSE06": [2.39, 2.46, 2.27], "with_the_walls_and_no_defect": {"r²SCAN+rVV10": 4.99, "HSE06": 6.12}}, "structure_in_r²SCAN+rVV10": {"about": "The atoms within 3.9 Å of the defect at the lowest of the wall's places, in Å from it.", "atoms": ["Hf 0.213 1.838 -0.755", "Hf 0.395 -1.862 -0.638", "Hf -2.075 -0.288 0.913", "O -1.727 1.552 0.165", "O -0.900 -2.030 1.061", "O 2.324 -0.908 -0.971", "O -0.274 -1.245 -2.434", "O 0.851 2.463 1.098", "O -0.873 0.184 2.700", "O 1.618 -2.028 1.185", "O -2.717 -0.901 -0.952", "O 1.656 0.163 2.534", "O -0.990 1.415 -2.551", "Hf 2.961 -0.262 0.902", "O 1.528 1.417 -2.378", "Hf 0.372 -1.592 2.813", "Hf 0.338 1.883 2.965", "O 3.168 1.601 0.123", "Hf -2.203 -0.287 -2.804", "O -0.961 -3.572 -0.942", "O -0.962 3.650 -0.944"]}, "notes_on_the_results": {"doubts": ["The clean barrier in this cell is 20% above that of the same wall in its narrowest cell, for equal areas."]}, "run_times": ["r²SCAN+rVV10 relaxation of the unit cell in our DFT code, with starts or steps proposed by the learned potential PET-MAD, and its Berry phases (12 atoms): 73 s on 8 vCPUs (AMD EPYC).", "r²SCAN+rVV10 relaxations and elastic bands of a clean wall in our DFT code, with starts or steps proposed by the learned potential PET-MAD (108 atoms): 3,180 s on 8 vCPUs (AMD EPYC).", "r²SCAN+rVV10 single points in our DFT code, with a search for lower electronic states, 3 runs (108 to 216 atoms): 333 to 21,131 s each on 16 vCPUs (AMD EPYC, Intel Xeon).", "r²SCAN+rVV10 relaxations and elastic bands of the clean wall in the defect's cell, in our DFT code, with starts or steps proposed by the learned potential PET-MAD (216 atoms): 3,524 s on 32 vCPUs (AMD EPYC).", "r²SCAN+rVV10 relaxations of the defect with the wall at one place, in our DFT code, with starts or steps proposed by the learned potential PET-MAD, 6 runs (215 atoms): 643 to 1,792 s each on 16 vCPUs (AMD EPYC, AMD EPYC 9755, AMD EPYC 9R45, Intel Xeon, Intel Xeon 6975P-C).", "r²SCAN+rVV10 relaxations in our DFT code, where the defect's forms at the wall's places differed, from each other's: 4 s on 16 vCPUs (AMD EPYC 9R45).", "a search by the learned potential PET-MAD for forms of the defect with one anion moved far, and r²SCAN+rVV10 relaxations in our DFT code of any low ones, 6 runs (215 atoms): 256 to 2,686 s each on 16 vCPUs (AMD EPYC, Intel Xeon).", "r²SCAN+rVV10 elastic bands of one step of the wall, in our DFT code, with starts or steps proposed by the learned potential PET-MAD, 3 runs (215 atoms): 2,610 to 4,107 s each on 16 vCPUs (AMD EPYC, Intel Xeon).", "r²SCAN relaxation of the unit cell in our DFT code, with starts or steps proposed by the learned potential PET-MAD, and its Berry phases (12 atoms): 61 s on 8 vCPUs (AMD EPYC).", "r²SCAN single points in our DFT code, with a search for lower electronic states, 2 runs (215 to 216 atoms): 2,566 to 3,384 s each on 16 vCPUs (Intel Xeon).", "PBEsol relaxation of the unit cell in our DFT code, with starts or steps proposed by the learned potential PET-MAD, and its Berry phases (12 atoms): 63 s on 8 vCPUs (AMD EPYC).", "PBEsol single points in our DFT code, with a search for lower electronic states, 2 runs (215 to 216 atoms): 855 to 2,387 s each on 16 vCPUs (Intel Xeon).", "LDA relaxation of the unit cell in our DFT code, with starts or steps proposed by the learned potential PET-MAD, and its Berry phases (12 atoms): 55 s on 8 vCPUs (AMD EPYC).", "LDA single points in our DFT code, with a search for lower electronic states, 2 runs (215 to 216 atoms): 554 to 566 s each on 16 vCPUs (AMD EPYC, Intel Xeon).", "HSE06 relaxation of the unit cell in our DFT code, with starts or steps proposed by the learned potential PET-MAD (12 atoms): 63 s on 8 vCPUs (AMD EPYC).", "HSE06 single points in our DFT code, with a search for lower electronic states (216 atoms): 174 s on one H100.", "HSE06 single points in our DFT code, with a search for lower electronic states (215 atoms): 18,745 s on 32 vCPUs (Intel Xeon)."]}